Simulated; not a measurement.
{"material": "an amorphous solid of 71.0% B₂O₃, 20.0% BaO, 9.0% Al₂O₃ by moles", "nominal_atomic_percent": {"Al": 4.09, "B": 32.27, "Ba": 4.55, "O": 59.09}, "how_its_cells_were_made": "The learned potential PET-MAD-S 1.6 cooled 6 melts of about 99 atoms (starting temperature 2700 to 3200 K) at 73 to 88 K/ps, with its pressure corrected to DFT's, to 45% of their starting temperature, and then to 300 K in a few ps. VASP, in r²SCAN+rVV10 without spin, then relaxed each glass's atoms and volume at 0 K. Springs kept the hot anions from pairing. So fast a quench leaves more disorder than a real glass has, and the composition may really crystallise or unmix.", "cell": "Number 6 of 6. One cell's values scatter about the glass's.", "atoms_in_the_cell": {"Al": 4, "B": 32, "Ba": 4, "O": 58}, "structure": {"method": "A learned potential's quench, last relaxed in r²SCAN+rVV10 by our DFT code.", "cubic_cell_side_angstrom": 10.66, "positions_angstrom": {"Al": [[8.63, 4.66, 1.15], [6.53, 9.68, 0.85], [6.29, 9.07, 8.17], [4.67, 5.58, 7.33]], "B": [[4.29, 4.97, 2.62], [2.41, 7.47, 2.62], [1.82, 5.07, 1.84], [5.22, 1.44, 1.16], [9.96, 9.57, 5.78], [9.51, 10.29, 1.3], [3.91, 8.24, 0.81], [5.93, 0.93, 6.9], [5.56, 3.07, 3.04], [10.4, 4.6, 3.16], [2.73, 2.11, 5.33], [3.76, 8.57, 4.32], [0.96, 3.98, 5.29], [6.25, 6.01, 1.68], [4.48, 7.23, 9.3], [8.74, 1.74, 0.34], [10.11, 1.49, 7.72], [9.5, 5.77, 9.36], [4.5, 2.84, 6.94], [2.01, 4.92, 7.43], [8.17, 10.26, 9.88], [3.18, 2.04, 10.66], [4.2, 0.39, 4.2], [2.34, 4.33, 9.99], [5.8, 7.2, 5.21], [8.12, 9.85, 4.03], [1.1, 0.48, 6.39], [7.1, 7.76, 3.18], [9.14, 3.59, 8.04], [8.94, 8.89, 7.93], [8.08, 2.07, 6.62], [6.64, 1.08, 3.92]], "Ba": [[8.9, 6.2, 6.19], [6.03, 3.46, 9.78], [1.2, 1.14, 2.69], [0.7, 7.77, 10.61]], "O": [[8.42, 3.4, 6.86], [6.21, 0.6, 1.49], [9.96, 8.88, 6.96], [7.01, 7.13, 1.99], [6.19, 10.3, 7.0], [1.54, 2.86, 4.8], [7.78, 8.23, 7.69], [0.6, 0.81, 7.63], [9.03, 1.12, 6.92], [0.01, 4.66, 4.53], [0.33, 10.42, 5.46], [8.38, 9.7, 0.64], [3.01, 4.61, 2.52], [2.84, 8.42, 1.69], [4.82, 1.55, 7.39], [5.02, 2.62, 1.85], [6.57, 2.4, 3.66], [7.42, 9.09, 3.1], [9.02, 9.21, 4.83], [8.79, 4.73, 8.67], [3.48, 3.04, 6.1], [6.79, 9.79, 9.71], [4.89, 6.02, 1.94], [7.91, 0.52, 4.06], [1.01, 4.45, 6.58], [5.19, 3.91, 7.41], [4.45, 1.34, 0.02], [6.87, 5.0, 1.07], [9.16, 9.71, 9.01], [9.13, 4.89, 2.8], [4.88, 5.95, 9.07], [8.52, 3.06, 0.47], [3.44, 9.89, 4.13], [4.9, 8.19, 4.94], [9.45, 5.77, 0.06], [3.57, 1.6, 4.18], [3.59, 7.53, 10.34], [6.92, 7.11, 4.37], [2.1, 1.5, 0.47], [2.87, 7.59, 3.9], [3.31, 3.32, 10.08], [5.16, 4.28, 3.47], [1.54, 6.5, 2.24], [1.83, 4.62, 8.76], [10.49, 9.6, 1.81], [5.8, 6.39, 6.27], [2.99, 5.72, 6.97], [10.02, 2.65, 8.47], [2.29, 0.93, 6.03], [1.9, 5.07, 0.37], [9.49, 1.04, 1.28], [8.2, 1.06, 9.94], [0.68, 4.23, 2.24], [4.84, 8.22, 8.46], [10.06, 6.7, 8.6], [5.56, 0.27, 4.17], [6.83, 1.8, 6.27], [5.11, 8.75, 1.06]]}}, "density": {"method": "The volume that VASP's r²SCAN+rVV10 gave after the learned potential's quench.", "known_error": "It was 4% from the measured density (root mean square) in 45 oxide glasses and dense films.", "g_per_cm3": 2.65}, "thermal_conductivity": {"method": "Calculated by the harmonic theory of Allen and Feldman, in r²SCAN+rVV10 without spin, by our plane-wave PAW DFT code. That relaxed the cell's atoms again at its volume, to 0.003 eV/Å, and found its force constants by perturbation theory, at 500 eV and Γ. They were interpolated to 4×4×4 wavevectors, with the long-ranged forces of the Born charges. A mode's diffusivity sums its couplings to the others by the heat flux, and we gave that sum's delta function a Gaussian's standard deviation of 2 meV, which is four spacings of the lower half of the modes. The modes have Bose–Einstein statistics, and the structure is frozen at every temperature. Anharmonicity, the long free paths of sound waves, any electrons' heat and a film's interfaces are left out.", "known_error": "It usually reads low, and it failed its check on films. For about 55 bulk oxide glasses at room temperature, it gave a median 0.8 of the measured value, and 0.65 to 1.1 for eight in ten. About a quarter of those were measured as diffusivities, which we multiplied by our own heat capacities. For 19 oxide and nitride films the median was 0.8 too, but that range was 0.5 to 1.6, and it predicted the changes between one laboratory's films no better than assuming none. In–Zn and In–Ga–Zn oxides read 0.45 to 0.75, and no oxide of Hf or Zr could be checked. Other temperatures are nearly unchecked, and the cold values can be much lower still, as Si₃N₄'s was at 100 K.", "at_300_k_w_per_m_k": 0.598, "along_x_y_and_z_at_300_k_w_per_m_k": [0.526, 0.619, 0.649], "by_temperature_w_per_m_k": {"100 K": 0.307, "150 K": 0.403, "200 K": 0.479, "250 K": 0.543, "300 K": 0.598, "400 K": 0.686, "500 K": 0.752, "600 K": 0.8}}, "dielectric_response": {"method": "Perturbation theory in r²SCAN+rVV10 by our DFT code, on a shifted 2×2×2 mesh, with the ions' part from the harmonic modes at Γ. One soft mode can dominate that part in a cell.", "known_error": "These weren't themselves checked against measurements. In 356 oxide cells both constants were a median 2% above those of a method in VASP, whose static constant erred by about 25% against measured oxides. That one was 1.6 to 1.8 times too high for five of nine films with much La or Zr, and only 0.4 to 0.6 of the four highest measured constants, those of Nb₂O₅, SrTa₂O₆, LaLuO₃ and a bismuth borate.", "electronic_dielectric_constant": 2.4, "static_dielectric_constant": 5.54, "mean_born_charges_e": {"Al": 2.79, "B": 2.22, "Ba": 2.61, "O": -1.6}}, "run_times": ["r²SCAN+rVV10 relaxation, perturbation theory with a field and Allen–Feldman sums in our DFT code (98 atoms): 344 s on 16 vCPUs (AMD EPYC)."]}